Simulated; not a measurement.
{"subject": "Diffusion of one Rh adatom on W(110)", "series": ["Adatoms on W(110), in which the adatom changes", "Rh adatoms on metals' bcc (110) faces, in which the substrate's metal changes"], "substrate": "The cell has W₆₄ and one adatom, in 10.95 × 10.95 Å at 109°, and is 22.2 Å high. It was cut from the bcc crystal (a = 3.162 Å in r²SCAN+rVV10), with close-packed rows along x, and its lowest 32 atoms are held. The clean slab was relaxed in each semilocal method, also from one random shake, which found nothing lower by over 0.02 eV. No other reconstruction was tried, whatever the real face does.", "method": {"r²SCAN+rVV10": "Plane-wave PAW in the DFT code, with a cutoff of 450 eV (the middle of a smooth one), 3 × 3 k-points centred on Γ, Gaussian smearing of 0.15 eV extrapolated to zero, and a dipole correction. Sites and saddles were run without spin, unless a test of each found a lower magnetic state. Each site and saddle is converged to 0.03 eV/Å on DFT's own forces, and each saddle's DFT curvature along its path is negative or nearly zero, unless a doubt says otherwise. Forces had an SCF tolerance of 1e-6 eV an atom, which is looser than the default. Each energy had the default, and the program's search for lower electronic states.", "PBEsol": "Converged in the same way at its own lattice constant (-0.2%), with a cutoff of 420 eV. Its points began at r²SCAN+rVV10's, and it had no search of its own for other sites or paths.", "RPBE": "Converged in the same way at its own lattice constant (+1.1%), with a cutoff of 420 eV. Its points began at r²SCAN+rVV10's, and it had no search of its own for other sites or paths.", "search": "The learned potential PET-MAD-S v1.6.0 and then PET-OMAD-S v1.0.0, corrected to this case's 9 r²SCAN+rVV10 points, proposed the structures. From 6 unlike places it found 1 site and traced 2 paths between sites, and 2 exchanges with one surface atom, of which DFT followed the lowest if it came within about 0.6 eV of the hops. Every energy here is DFT's, but which sites a saddle joins, and the stability of each point in other directions, rest on that corrected potential. An exchange that DFT didn't follow can still end far below the adatom's lowest site.", "left_out": "The energies have no zero-point or thermal part, and no spin–orbit coupling. The cell is neutral, and the surface has no defects but those named."}, "known_errors": ["Against 87 measured barriers on flat faces, mostly of metals, r²SCAN+rVV10's median error is 26% (0.08 eV), more often too high than too low, which misses our mark of 20%. Between cases that share an adatom or a substrate and differ by over 0.1 eV, it has the right order in 169 of 186 pairs, with a mean error of 47% of the mean difference. The measurements have errors too, and those of different laboratories sometimes differ severalfold. On the 67 that all three have, the median errors are 25% in r²SCAN+rVV10, 26% in PBEsol and 19% in RPBE.", "Against 26 measured adsorption energies of metal atoms, nearly all on metals, r²SCAN+rVV10's median error is 26% (0.53 eV; always guessing the measured median gives 15%), and it binds too strongly in 21. That misses our mark of 10%.", "A harder search from other starts, begun on another potential, was made for 24 random cases of this sort. It changed none of 31 barriers by over 0.03 eV, and 2 more had a value in only one of the searches. Rearranged structures are only met by chance, and it met one over 0.1 eV below the usual search's lowest in 1 of those cases. In one its lowest site was 1.6 eV (20%) higher.", "In 15 random cases on flat metals, two more layers with a finer k-mesh and more vacuum changed barriers by a mean of 0.01 eV (2% of their mean size) and at most 0.03 eV, and adsorption energies by a mean of 0.04 eV (1% or less of their mean size) and at most 0.14 eV. In 1 case the larger cell gave no barrier. In one more the two cells' lowest sites were unlike structures, 2.8 eV apart.", "In 11 random cases on flat metals, a wider cell changed barriers by a mean of 0.01 eV (3% of their mean size) and at most 0.07 eV, and adsorption energies by a mean of 0.04 eV (1% of their mean size) and at most 0.11 eV. In one more the two cells' lowest sites were unlike structures, 1.1 eV apart."], "meanings": "An adsorption energy is from the clean slab and the free atom, and is negative where the atom binds. A barrier for hopping is the highest saddle on the lowest route that was found from the adatom's lowest site to a copy of it, less that site's energy. A structure counts as rearranged, and not as a site, if an atom of the slab has left its place, or if the adatom lies over 2 Å below where it would touch the slab from above (by covalent radii).", "energies_eV": {"barrier for hopping, in the easiest direction": {"r²SCAN+rVV10": 0.767, "PBEsol": 0.759, "RPBE": 0.691}, "adsorption energy": {"r²SCAN+rVV10": -6.41, "PBEsol": -7.173, "RPBE": -5.835}}, "agreement_between_methods": ["The barrier for hopping spans 0.076 eV among these 3 methods, or 10% of their mean size.", "The adsorption energy spans 1.338 eV among these 3 methods, or 21% of their mean size.", "They agree on the sign of each energy that more than one of them gives."], "rates_per_second": {"about": "At 25, 100, 250 and 400 °C, for crossing one copy of that saddle from the site that its barrier counts from, by transition-state theory with no tunnelling or recrossing. Every method takes r²SCAN+rVV10's prefactors, which treat the adatom alone, on a held slab, as a quantum harmonic oscillator. The prefactors haven't been checked against measurements, and an error of 0.1 eV in a barrier changes a rate 49-fold at 25 °C and 5.6-fold at 400 °C.", "hopping, in the easiest direction": {"prefactor": "1.6e12, 1.6e12, 1.6e12, 1.6e12 (from vibrations of 1.6, 3.5 and 6.5 THz at the site, and 3.4 and 6.6 THz across the saddle)", "r²SCAN+rVV10": "1.7e-1, 6.8e1, 6.3e4, 2.8e6", "PBEsol": "2.3e-1, 8.7e1, 7.6e4, 3.2e6", "RPBE": "3.2e0, 7.2e2, 3.4e5, 1.0e7", "fastest_over_slowest": "19, 11, 5.4, 3.7"}}, "routes_in_r²SCAN+rVV10": {"barrier for hopping, in the easiest direction": "Routes of this height span the whole plane. On the corrected potential one of them has 1 move, of 2.7 Å, and advances by (2.7, 0.0) Å."}, "sites_and_saddles_in_r²SCAN+rVV10": {"lowest site": {"place": "a long bridge (the lattice's own site)", "nearest_neighbours_A": "2 W at 2.45, 2 W at 2.84", "height_over_the_clean_slab's_outermost_atom_A": 1.84, "most_displaced_atom_of_the_slab": "W, by 0.07 Å", "adatom's_Bader_charge_e": -0.67, "adatom's_Hirshfeld_moment_muB": 0.0, "change_in_the_work_function_eV": -0.32, "atoms_around_the_adatom_A": "Rh 0.00 0.00 0.00; W 0.95 1.35 -1.81; W -0.95 -1.35 -1.81; W -1.80 1.28 -1.79; W 1.80 -1.28 -1.79; W 0.00 0.00 -4.00"}, "saddle of the hop": {"energy_over_the_lowest_site_eV": 0.767, "place": "a short bridge", "nearest_neighbours_A": "2 W at 2.39", "height_over_the_clean_slab's_outermost_atom_A": 1.91, "most_displaced_atom_of_the_slab": "W, by 0.08 Å", "adatom's_Bader_charge_e": -0.59, "adatom's_Hirshfeld_moment_muB": 0.0, "change_in_the_work_function_eV": -0.26, "adatom's_rough_share_of_the_motion_along_the_path": 0.95, "atoms_around_the_adatom_A": "Rh 0.00 0.00 0.00; W -0.46 1.37 -1.90; W 0.46 -1.37 -1.90; W -2.28 -1.29 -1.86; W 2.28 1.29 -1.86; W -3.19 1.30 -1.89; W 3.19 -1.30 -1.89"}}, "clean_surface": {"work_function_eV": {"r²SCAN+rVV10": 4.98, "PBEsol": 4.91, "RPBE": 4.67}, "top_layer's_d_band_centre_from_the_Fermi_level_eV": {"r²SCAN+rVV10": {"W": 0.0}}}, "free_atom": {"moment_muB": {"r²SCAN+rVV10": 3.0, "PBEsol": 3.0, "RPBE": 3.0}}, "run_times": ["r²SCAN+rVV10 relaxation of a bulk metal in the DFT code (1 atoms): 9 s on 8 vCPUs (AMD EPYC).", "r²SCAN+rVV10 relaxation of a clean slab (64 atoms): 432 s on 16 vCPUs (AMD EPYC).", "search for sites and paths on the learned potential PET-MAD-S v1.6.0 (65 atoms): 288 s on 8 vCPUs (AMD EPYC).", "r²SCAN+rVV10 single points that steer the search in the DFT code, 3 runs (65 atoms): 44 to 743 s each on 16 vCPUs (AMD EPYC, Intel Xeon).", "search for sites and paths on the learned potential PET-OMAD-S v1.0.0, corrected to the DFT points so far, 3 runs (65 atoms): 77 to 198 s each on 8 vCPUs (AMD EPYC).", "r²SCAN+rVV10 points that settle a minimum, and its search for lower states, in the DFT code (65 atoms): 804 s on 16 vCPUs (AMD EPYC 9755).", "r²SCAN+rVV10 points that settle a saddle, and its search for lower states, in the DFT code (65 atoms): 567 s on 16 vCPUs (AMD EPYC).", "r²SCAN+rVV10 single point of a clean slab, with the search for lower states, in the DFT code (64 atoms): 322 s on 16 vCPUs (AMD EPYC).", "r²SCAN+rVV10 states of a free atom in the DFT code (1 atoms): 35 s on 8 vCPUs (AMD EPYC).", "r²SCAN+rVV10 single points for the adatom's vibrations in the DFT code, 2 runs (65 atoms): 199 to 390 s each on 16 vCPUs (AMD EPYC).", "PBEsol relaxation of a bulk metal in the DFT code (1 atoms): 8 s on 8 vCPUs (AMD EPYC).", "PBEsol relaxation of a clean slab, 2 runs (64 atoms): 22 to 196 s each on 16 vCPUs (AMD EPYC).", "PBEsol single point of a clean slab, with the search for lower states, in the DFT code (64 atoms): 198 s on 16 vCPUs (AMD EPYC).", "PBEsol states of a free atom in the DFT code (1 atoms): 15 s on 8 vCPUs (AMD EPYC).", "PBEsol points that settle a minimum, and its search for lower states, in the DFT code (65 atoms): 188 s on 16 vCPUs (AMD EPYC).", "PBEsol points that settle a saddle, and its search for lower states, in the DFT code (65 atoms): 263 s on 16 vCPUs (AMD EPYC).", "RPBE relaxation of a bulk metal in the DFT code (1 atoms): 7 s on 8 vCPUs (AMD EPYC).", "RPBE relaxation of a clean slab, 2 runs (64 atoms): 18 to 209 s each on 16 vCPUs (AMD EPYC).", "RPBE single point of a clean slab, with the search for lower states, in the DFT code (64 atoms): 231 s on 16 vCPUs (AMD EPYC).", "RPBE states of a free atom in the DFT code (1 atoms): 13 s on 8 vCPUs (AMD EPYC).", "RPBE points that settle a minimum, and its search for lower states, in the DFT code (65 atoms): 400 s on 16 vCPUs (AMD EPYC).", "RPBE points that settle a saddle, and its search for lower states, in the DFT code (65 atoms): 386 s on 16 vCPUs (AMD EPYC)."]}